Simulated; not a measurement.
{"formula": "Mg2IrCu", "space_group": "P4/mmm", "property": "orbital make-up of the electronic states", "method": {"name": "r²SCAN, with Löwdin's projections of the states", "program": "our DFT code", "known_error": "In our tests on 61 crystals, our DFT code and VASP agreed within 0.05 eV on a centre and 1 point on a share nine times in ten, but another choice of orbitals often changes a share by 10 to 60% of itself, and typically moves a centre by 0.1 eV, or by 0.3 for an early metal's d and 0.7 for a metal's p."}, "notes": ["Our DFT code projects the states on free atoms' orbitals, made orthogonal by Löwdin's method, and our own script averages over energy, so counts and shares are approximate.", "A shell's centre is the mean energy of the middle 80% of its filled states, over all its element's atoms, and its marks are the means around their 10% and 90% points. Its count includes its share of the bonds, so a formally empty shell has one too.", "Energies are from the Fermi level, and states are counted down to −12 eV. A shell may have gaps between its marks, so its centre is a mean and needn't be a level. Weight in a distant band can pull a mark far out, and the centre too.", "Densities of states are of both spins, and are converged to about 5%, except beside narrow peaks and in dips. Those at the Fermi level are averaged over about 0.1 eV, so beside a steep edge they take in its tail.", "These states are calculated without spin–orbit coupling, which would split Ir 5d."], "caution": "Some of these results are doubtful; see the notes after them.", "structure": {"cell": {"a": 3.175, "c": 5.915}, "sites": [["Mg", "2g", 0, 0, 0.2426], ["Ir", "1c", 0.5, 0.5, 0], ["Cu", "1d", 0.5, 0.5, 0.5]], "relaxed_in": "r²SCAN", "starting_structure": "a calculated one from the Open Quantum Materials Database"}, "values": {"filled_shells": {"Ir 5d": {"electrons_per_atom": 8.6, "centre_eV": -2.3, "lower_mark_eV": -4.0, "upper_mark_eV": -1.0}, "Cu 3d": {"electrons_per_atom": 9.8, "centre_eV": -3.17, "lower_mark_eV": -3.8, "upper_mark_eV": -2.4}}, "states_at_the_fermi_level_per_eV_per_atom": 0.3, "mean_states_per_eV_per_atom_in_ranges_from_the_fermi_level": {"−1.5 to 0 eV": 0.61, "−0.3 to 0 eV": 0.28, "0 to 0.3 eV": 0.31, "0 to 1.5 eV": 0.3}, "shares_at_the_fermi_level_percent": {"Ir 5d": 25, "Cu 3d": 6, "the rest": 69}, "states_at_the_fermi_level_per_eV_per_atom_of_its_element": {"Ir 5d": 0.3, "Cu 3d": 0.07}}, "ground_state": {"method": "r²SCAN", "program": "our DFT code", "energy_above_hull_meV_per_atom": 55, "magnetic_order": "none"}, "notes_on_the_results": {"notes": ["Within 1.5 eV of the Fermi level the density of states, per eV and atom and averaged over about 0.1 eV, is highest (1.15) at −1.25 eV. Within 1.5 eV of the Fermi level it is lowest (0.27) at +0.90 eV.", "The rest of the states lies in shells that aren't named, such as most elements' outer s, or in no orbital, as between the atoms. At the Fermi level it is so large that the named shells are a poor description. Most metals' empty p shells aren't projected on, so their neighbours' counts and shares take in part of that weight.", "The remaining notes are on the crystal's structure and ground state.", "Another structure of this formula, one built by analogy in space group Fm-3m, lies 21 meV per atom below the crystal."]}, "run_times": {"this_property": ["Our DFT code, r²SCAN single point with density of states (4 atoms, 726 k-points, 4,851-point k-mesh for the density of states): 31 s on 4 vCPUs (Intel Xeon)."]}}